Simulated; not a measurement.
{"formula": "La2Pd3AgGe4", "space_group": "P-4m2", "property": "optical response and colour of a metal", "method": {"name": "r²SCAN", "program": "dft", "known_error": "In our tests on 21 metals, its reflectance near 633 nm missed the measured one by 4 percentage points in the median, but by 19 to 28 in copper, TiN and AuAl₂, and in an earlier test by 38 in VN."}, "notes": ["The spectrum is that of independent particles, without local fields or spin–orbit coupling. The free electrons' damping isn't calculated, but taken as 0.1 eV. The transitions between bands are smeared by 0.1 eV, and their lifetimes, which would smooth peaks and dips, are left out.", "A reflectance is a flat surface's at normal incidence, and the colour is that of its mirror reflection in daylight. They and ε are means over polarisations. The film is free-standing and has that mean ε, and the sunlight is AM1.5G. The sphere is far smaller than the wavelength, and a value for a range is a mean over photon energy. The dip is the lowest clear local minimum from 390 to 750 nm, and its place is only rough.", "r²SCAN misplaces the f levels of La, so the transitions from or to them are unreliable.", "The lowest plasmon is taken as the first energy at which ε₁ rises through zero with an ε₂ under 2, or under 5 if that zero is sharp. The strongest peak of energy loss can lie far higher. Over 8 eV ε₁ often grazes zero, so the plasmon can be many eV wide, and another zero could have counted. Its energy hasn't been tested against measurement."], "structure": {"cell": {"a": 4.395, "c": 10.265}, "sites": [["La", "2g", 0, 0.5, 0.2542], ["Pd", "1a", 0, 0, 0], ["Pd", "2g", 0, 0.5, 0.6205], ["Ag", "1b", 0.5, 0.5, 0], ["Ge", "1c", 0.5, 0.5, 0.5], ["Ge", "1d", 0, 0, 0.5], ["Ge", "2g", 0, 0.5, 0.8628]], "relaxed_in": "r²SCAN", "starting_structure": "a calculated one from the Alexandria database"}, "values": {"unscreened_plasma_energy_of_free_electrons_eV": 4.8, "least_unscreened_plasma_energy_over_polarisations_eV": 3.79, "polarisation_of_plasmon_and_onset": "across c", "lowest_plasmon_eV": 12.75, "interband_onset_eV": null, "reflectance_percent": {"450 nm": 42, "550 nm": 48, "633 nm": 49, "650 nm": 52}, "permittivity_at_633_nm": {"ε1": -2.1, "ε2": 12}, "dip_in_reflectance": {"wavelength_nm": 390, "reflectance_percent": 35}, "interband_ε2": {"0.5 eV": 52, "0.75 eV": 35, "1 eV": 26, "1.25 eV": 20, "1.5 eV": 16, "2 eV": 12, "3 eV": 7.8, "5 eV": 7.3}, "plasmonic_quality_−ε1/ε2_at_633_nm": 0.18, "colour_CIELAB": {"L*": 75, "a*": -3, "b*": 6, "C*": 6}, "sunlight_absorbed_by_an_opaque_piece_percent": 42, "daylight_through_a_10_nm_film_percent": 34, "width_of_hyperbolic_range_eV": 0.0, "absorption_of_a_small_sphere_in_water_um2_per_um3": {"400 to 700 nm": 23, "700 to 1350 nm": 7.0}, "mean_interband_ε2_from_800_to_2500_nm": 28}, "ground_state": {"method": "r²SCAN", "program": "dft", "energy_above_hull_meV_per_atom": 17, "magnetic_order": "none"}, "notes_on_the_results": {"notes": ["The free electrons' plasma energy is 4.80 eV (5.2 across c and 3.8 along c). The plasmon is given for light polarised across c, where the crystal conducts best. That polarisation's ε₁ first rises through zero at 3.00 eV, but with an ε₂ of 7.7 that is too damped to count as a plasmon. The lowest zero that is sharp, or has little loss, is the plasmon at 12.75 eV.", "Up to 8 eV, the mean ε₂ of the transitions between bands has a local peak of 10 at 3.7 eV. For light polarised across c, the ε₂ of the transitions between bands is already over 1 at 0.3 eV, the lowest energy that is looked at, so no onset is given. A clear window, in which it stays under 1 just above the plasmon, is looked for only where the plasmon lies under 5 eV.", "The absorption of a small sphere of it in water has no strong, clear peak between 0.5 and 5 eV, but rises to 58 μm² per μm³ by 5 eV. The sphere's plasmon needs ε₁ near −3.5 and a small ε₂.", "From 2.16 eV to 3.00 eV, ε₁ is negative for one polarisation and positive for another, and that is the widest of several such stretches. But to count as hyperbolic it has to be larger in size than ε₂ in both, and no such range is 0.05 eV wide. Within that stretch it comes nearest at 2.77 eV, where ε is −1.7 + 8.7i across c and 1.7 + 8.6i along c."]}, "run_times": {"this_property": ["r²SCAN single point with independent-particle optics (10 atoms, 294 k-points, 147-point k-mesh for the optics, 175 bands, k·p interpolation between the k-points): 1.8 min on 4 vCPUs (AMD EPYC)."]}}